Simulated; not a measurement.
{"material": "Pd₃P on 6H-SiC(000-1)", "family": "contacts to silicon carbide", "design": {"semiconductor": "6H-SiC", "face": "(000-1)", "contact": "Pd3P"}, "name": "Pd₃P on 6H-SiC(000-1)", "semiconductor": "6H-SiC", "semiconductor_face": "(000-1)", "contact": "Pd3P", "contact_structure": "relaxed from COD 1539070", "contact_space_group": "Pnma", "spin": "none, so any magnetic order is left out", "terminating_element": null, "segregated_element": null, "method": "Periodic cells of alternating semiconductor and contact, each with two interfaces and its own orientation of the contact, which takes the strain. The learned potential PET-MAD chose each cell's endings and arrangement. Our DFT code then relaxed all but the semiconductor's middle in r²SCAN (PAW, 480 eV). A barrier joins r²SCAN's Fermi level to the bulk's HSE06 band edges through the electrostatic potential in that middle, with spin–orbit coupling in the valence edge. It is the named face's, and the interface energy is the mean of that face's and the opposite one's. The interface energy is against the bulk semiconductor and the strained contact, whose strain energy is the learned potential's, at the chemical potentials given, which are in the middle of any range that is left free, and against the pure element for any added atoms. That with no reservoir has each cell at the potentials that favour it least, of those that the two crystals allow. A relaxation has settled once its forces are under 0.12 eV/Å and the next step promises under 0.03 eV, or once they are under 0.35 eV/Å and two steps have gained under 0.03 eV.", "check_against_measurements": {"summary": "This method failed its comparison with measurements on such contacts. Against 8 published barriers of cleanly laid or reacted contacts on bare 6H-SiC, it was 0.39 eV off (root mean square), and 0.18 eV too high on average. Seven more, on oxygen-covered 3C-SiC, were 0.71 eV too low. Over all 15, the difference between two contacts was 0.51 eV off, which is worse than the 0.41 eV of predicting none, and had the right sign in only 12 of 23 pairs that differ by 0.2 eV or more. Most compounds, and interface energies, are unchecked. The calculated gaps are 0.11 to 0.14 eV under the measured ones in Hara's thesis (Kyoto University). So these values are this method's, and aren't known to be a real contact's.", "properties": {}}, "notes": ["on this polar face the barrier is rough, as the potential's slope in the semiconductor's middle is followed in a straight line to the face", "every interface is clean and at 0 K; the search lets the outer 3 to 4 Å of each crystal mix, which for a reactive metal can take up most or all of the contact, as that may be only 11 Å thick", "the search is short and can miss the lowest arrangement, and the barriers have no image lowering or band bending", "the k-mesh is shifted to leave out the zone's centre, so states at a band's very edge aren't sampled; a negative barrier means that the Fermi level lies in the band, and its size is rough", "VASP supplied the band edges' small steps from the k-mesh to the true extrema, and the spin–orbit shift", "the search could add or remove outer atoms, so the element that meets the contact needn't be the one that usually ends this face"], "electron_barrier_eV": 0.83, "hole_barrier_eV": 2.08, "hse06_band_gap_eV": 2.91, "interface_energy_J_per_m2": 1.09, "interface_energy_with_no_reservoir_J_per_m2": 1.61, "values_are": "means over the cells", "cells_without_a_result": 0, "barrier_standard_error_eV": 0.19, "barrier_standard_error_is": "from the 0.27 eV by which such a contact's cells usually scatter", "chemical_potentials_against_the_elements_eV": {"Si": -0.36, "C": -0.36, "Pd": -0.35, "P": -1.04}, "cells": [{"contact_face": "(010)", "contact_strains_percent": [2.3, 2.1], "area_angstrom2": 32.8, "formula": "C32P10Pd32Si36", "electron_barrier_eV": 0.72, "hole_barrier_eV": 2.19, "interface_energy_J_per_m2": 1.09, "rough_electron_barrier_at_the_opposite_face_eV": 1.31, "k_mesh": [6, 4, 1], "largest_force_eV_per_angstrom": 0.062, "relaxation_settled": true, "thickest_mixed_layer_angstrom": 0.0, "contact_atoms": 42, "contact_atoms_over_3.6_angstrom_from_the_semiconductors": 33, "structure_from_the_learned_potential": {"lattice_angstrom": [[4.615, 2.664, 0.0], [-3.077, 5.329, 0.0], [2.104, -1.6, 41.477]], "species": ["Pd", "Pd", "P", "P", "Pd", "Pd", "Pd", "Pd", "Si", "Si", "Si", "Si", "C", "C", "C", "C", "Si", "Si", "Si", "Si", "C", "C", "C", "C", "Si", "Si", "Si", "Si", "C", "C", "C", "C", "Si", "Si", "Si", "Si", "C", "C", "C", "C", "Si", "Si", "Si", "Si", "C", "C", "C", "C", "Si", "Si", "Si", "Si", "C", "C", "C", "C", "Si", "Si", "Si", "Si", "C", "C", "C", "C", "Si", "Si", "Si", "Si", "C", "C", "C", "C", "Si", "Si", "Si", "Si", "Pd", "Pd", "Pd", "Pd", "P", "P", "Pd", "Pd", "Pd", "Pd", "Pd", "Pd", "Pd", "P", "P", "Pd", "Pd", "Pd", "Pd", "Pd", "Pd", "Pd", "P", "P", "Pd", "Pd", "Pd", "Pd", "Pd", "P", "P", "Pd", "Pd", "Pd"], "cartesian_positions_angstrom": [[-1.943, 5.928, -15.039], [-1.206, 2.788, -15.038], [-0.246, 4.542, -13.733], [3.699, 3.331, -13.729], [1.874, 4.643, -12.789], [-0.34, 6.788, -12.774], [0.172, 2.348, -12.664], [-2.214, 4.661, -12.605], [1.548, 4.44, -10.43], [0.009, 7.081, -10.422], [0.022, 1.794, -10.39], [-1.573, 4.452, -10.359], [3.091, 3.542, -9.809], [-0.007, 3.579, -9.778], [1.541, 0.899, -9.738], [1.528, 6.198, -9.74], [3.08, 3.55, -7.89], [-0.0, 3.562, -7.87], [1.541, 0.892, -7.853], [1.534, 6.211, -7.856], [-1.534, 2.66, -7.259], [1.539, 2.673, -7.256], [1.536, 7.994, -7.252], [-0.003, 5.33, -7.237], [-1.535, 2.662, -5.355], [0.0, 5.329, -5.345], [-0.001, 0.002, -5.351], [1.54, 2.668, -5.353], [1.541, 6.217, -4.722], [1.538, 0.89, -4.721], [3.076, 3.553, -4.72], [0.001, 3.552, -4.72], [1.538, 6.217, -2.831], [1.538, 0.888, -2.831], [3.077, 3.553, -2.831], [0.0, 3.553, -2.831], [0.0, 7.105, -2.204], [0.0, 1.776, -2.204], [1.538, 4.441, -2.204], [-1.538, 4.441, -2.204], [0.0, 7.105, -0.317], [0.0, 1.776, -0.317], [1.538, 4.441, -0.317], [-1.538, 4.441, -0.317], [-1.538, 2.664, 0.307], [0.0, 5.329, 0.307], [0.0, 0.0, 0.307], [1.538, 2.664, 0.307], [-1.538, 2.664, 2.2], [0.0, 5.329, 2.2], [0.0, 0.0, 2.2], [1.538, 2.664, 2.2], [0.0, 7.105, 2.831], [0.0, 1.776, 2.831], [1.538, 4.441, 2.831], [-1.538, 4.441, 2.831], [0.003, 7.102, 4.712], [-0.0, 1.774, 4.714], [1.538, 4.441, 4.712], [-1.542, 4.437, 4.711], [1.536, 6.213, 5.366], [1.543, 0.882, 5.343], [3.074, 3.549, 5.345], [-0.002, 3.557, 5.344], [-1.539, 6.213, 7.219], [-0.006, 3.553, 7.221], [3.072, 3.547, 7.224], [1.545, 6.214, 7.256], [1.53, 2.66, 7.836], [0.002, 0.002, 7.851], [-1.531, 2.657, 7.855], [-0.003, 5.329, 7.908], [1.197, 2.472, 9.678], [-0.017, 0.253, 9.716], [-1.263, 2.508, 9.724], [0.1, 5.409, 9.792], [1.792, 6.31, 11.057], [2.787, 3.36, 11.137], [-1.448, 6.116, 11.415], [0.053, 3.741, 11.464], [-1.891, 4.594, 13.291], [1.661, 3.103, 13.322], [3.065, 4.999, 13.38], [0.391, 6.998, 13.4], [0.157, 4.401, 14.489], [0.807, 1.216, 14.458], [2.644, 3.383, 15.597], [2.005, 6.552, 15.601], [-0.663, 6.024, 16.798], [1.218, 4.659, 16.954], [0.069, 0.433, 16.949], [-0.165, 2.744, 16.81], [2.688, 3.385, 18.317], [1.986, 6.532, 18.321], [0.867, 1.223, 19.162], [0.152, 4.368, 19.162], [0.388, 7.045, 20.6], [3.042, 5.02, 20.599], [1.614, 3.13, 20.56], [-1.875, 4.666, 20.561], [0.162, 4.39, 21.907], [0.829, 1.226, 21.907], [2.666, 3.382, 22.876], [1.994, 6.54, 22.871], [-0.621, 6.067, 24.156], [1.204, 4.633, 24.22], [0.104, 0.442, 24.206], [-0.219, 2.742, 24.162], [2.736, 3.44, 25.639], [1.928, 6.517, 25.627]]}, "structure_relaxed_in_r2scan": {"lattice_angstrom": [[4.615, 2.664, 0.0], [-3.077, 5.329, 0.0], [2.046, -1.6, 41.46]], "species": ["Pd", "Pd", "P", "P", "Pd", "Pd", "Pd", "Pd", "Si", "Si", "Si", "Si", "C", "C", "C", "C", "Si", "Si", "Si", "Si", "C", "C", "C", "C", "Si", "Si", "Si", "Si", "C", "C", "C", "C", "Si", "Si", "Si", "Si", "C", "C", "C", "C", "Si", "Si", "Si", "Si", "C", "C", "C", "C", "Si", "Si", "Si", "Si", "C", "C", "C", "C", "Si", "Si", "Si", "Si", "C", "C", "C", "C", "Si", "Si", "Si", "Si", "C", "C", "C", "C", "Si", "Si", "Si", "Si", "Pd", "Pd", "Pd", "Pd", "P", "P", "Pd", "Pd", "Pd", "Pd", "Pd", "Pd", "Pd", "P", "P", "Pd", "Pd", "Pd", "Pd", "Pd", "Pd", "Pd", "P", "P", "Pd", "Pd", "Pd", "Pd", "Pd", "P", "P", "Pd", "Pd", "Pd"], "cartesian_positions_angstrom": [[-1.928, 5.98, -15.081], [-1.198, 2.867, -15.072], [-0.26, 4.656, -13.732], [3.756, 3.404, -13.713], [1.868, 4.631, -12.8], [-0.388, 6.886, -12.797], [0.069, 2.502, -12.63], [-2.257, 4.71, -12.634], [1.548, 4.422, -10.432], [0.01, 7.077, -10.434], [0.025, 1.774, -10.401], [-1.575, 4.42, -10.387], [3.093, 3.53, -9.802], [-0.003, 3.564, -9.77], [1.549, 0.876, -9.75], [1.526, 6.182, -9.737], [3.085, 3.541, -7.893], [0.001, 3.556, -7.874], [1.546, 0.881, -7.865], [1.536, 6.199, -7.86], [-1.53, 2.652, -7.252], [1.543, 2.664, -7.254], [1.543, 7.984, -7.248], [0.001, 5.323, -7.228], [-1.534, 2.658, -5.355], [0.0, 5.324, -5.344], [0.001, -0.004, -5.353], [1.541, 2.663, -5.356], [1.541, 6.212, -4.718], [1.538, 0.886, -4.717], [3.078, 3.548, -4.718], [0.001, 3.547, -4.717], [1.538, 6.217, -2.831], [1.538, 0.888, -2.831], [3.077, 3.553, -2.831], [0.0, 3.553, -2.831], [0.0, 7.105, -2.204], [0.0, 1.776, -2.204], [1.538, 4.441, -2.204], [-1.538, 4.441, -2.204], [0.0, 7.105, -0.317], [0.0, 1.776, -0.317], [1.538, 4.441, -0.317], [-1.538, 4.441, -0.317], [-1.538, 2.664, 0.307], [0.0, 5.329, 0.307], [0.0, 0.0, 0.307], [1.538, 2.664, 0.307], [-1.538, 2.664, 2.2], [0.0, 5.329, 2.2], [0.0, 0.0, 2.2], [1.538, 2.664, 2.2], [0.0, 7.105, 2.831], [0.0, 1.776, 2.831], [1.538, 4.441, 2.831], [-1.538, 4.441, 2.831], [0.004, 7.102, 4.716], [0.0, 1.776, 4.718], [1.539, 4.442, 4.716], [-1.542, 4.438, 4.716], [1.539, 6.213, 5.366], [1.544, 0.883, 5.343], [3.076, 3.55, 5.344], [-0.0, 3.56, 5.345], [-1.534, 6.216, 7.222], [0.002, 3.555, 7.227], [3.078, 3.548, 7.227], [1.551, 6.215, 7.267], [1.534, 2.66, 7.839], [0.009, 0.006, 7.849], [-1.519, 2.656, 7.855], [0.002, 5.334, 7.914], [1.218, 2.458, 9.687], [-0.018, 0.249, 9.715], [-1.261, 2.505, 9.725], [0.098, 5.42, 9.807], [1.812, 6.314, 11.065], [2.791, 3.368, 11.142], [-1.456, 6.118, 11.436], [0.053, 3.726, 11.455], [-1.873, 4.586, 13.311], [1.67, 3.104, 13.311], [3.05, 4.992, 13.416], [0.433, 7.069, 13.417], [0.17, 4.418, 14.433], [0.841, 1.228, 14.421], [2.68, 3.357, 15.622], [2.023, 6.527, 15.626], [-0.65, 5.985, 16.78], [1.243, 4.644, 16.942], [0.088, 0.423, 16.948], [-0.124, 2.731, 16.773], [2.718, 3.439, 18.337], [1.92, 6.526, 18.339], [0.928, 1.225, 19.138], [0.113, 4.314, 19.137], [0.374, 7.072, 20.604], [3.028, 5.041, 20.603], [1.605, 3.146, 20.553], [-1.891, 4.675, 20.556], [0.146, 4.397, 21.889], [0.844, 1.239, 21.89], [2.673, 3.4, 22.866], [1.979, 6.552, 22.865], [-0.621, 6.091, 24.152], [1.198, 4.653, 24.179], [0.096, 0.458, 24.184], [-0.236, 2.752, 24.139], [2.71, 3.482, 25.63], [1.907, 6.555, 25.632]]}}, {"contact_face": "(110)", "contact_strains_percent": [2.1, -3.7], "area_angstrom2": 49.2, "formula": "C48P13Pd42Si54", "electron_barrier_eV": 0.94, "hole_barrier_eV": 1.97, "interface_energy_J_per_m2": 1.09, "rough_electron_barrier_at_the_opposite_face_eV": 1.28, "k_mesh": [6, 4, 1], "largest_force_eV_per_angstrom": 0.087, "relaxation_settled": true, "thickest_mixed_layer_angstrom": 0.0, "contact_atoms": 55, "contact_atoms_over_3.6_angstrom_from_the_semiconductors": 40, "structure_from_the_learned_potential": {"lattice_angstrom": [[4.615, 2.664, 0.0], [-4.615, 7.993, 0.0], [0.102, 2.926, 38.554]], "species": ["Pd", "Pd", "Pd", "Pd", "P", "Pd", "Pd", "P", "Pd", "Pd", "Pd", "Pd", "P", "Pd", "Si", "Si", "Si", "Si", "Si", "Si", "C", "C", "C", "C", "C", "C", "Si", "Si", "Si", "Si", "Si", "Si", "C", "C", "C", "C", "C", "C", "Si", "Si", "Si", "Si", "Si", "Si", "C", "C", "C", "C", "C", "C", "Si", "Si", "Si", "Si", "Si", "Si", "C", "C", "C", "C", "C", "C", "Si", "Si", "Si", "Si", "Si", "Si", "C", "C", "C", "C", "C", "C", "Si", "Si", "Si", "Si", "Si", "Si", "C", "C", "C", "C", "C", "C", "Si", "Si", "Si", "Si", "Si", "Si", "C", "C", "C", "C", "C", "C", "Si", "Si", "Si", "Si", "Si", "Si", "C", "C", "C", "C", "C", "C", "Si", "Si", "Si", "Si", "Si", "Si", "Pd", "Pd", "Pd", "Pd", "Pd", "Pd", "P", "P", "Pd", "Pd", "Pd", "Pd", "Pd", "P", "Pd", "Pd", "P", "Pd", "Pd", "Pd", "Pd", "P", "Pd", "Pd", "P", "Pd", "Pd", "Pd", "Pd", "P", "Pd", "Pd", "P", "Pd", "Pd", "Pd", "Pd", "P", "Pd", "Pd", "P"], "cartesian_positions_angstrom": [[-0.452, 5.454, -15.356], [-2.031, 7.76, -15.272], [2.426, 5.296, -15.303], [1.238, 7.853, -15.175], [-0.446, 9.334, -14.721], [0.0, 0.962, -14.706], [0.538, 3.524, -13.66], [1.105, 5.963, -13.474], [-1.822, 4.845, -12.77], [-3.394, 7.204, -12.751], [-0.473, 7.376, -12.754], [2.89, 1.906, -12.738], [0.621, 1.462, -12.515], [2.754, 4.666, -12.497], [-1.557, 4.466, -10.467], [-0.046, 7.118, -10.433], [-3.093, 7.107, -10.411], [1.608, 4.459, -10.409], [-1.554, 9.758, -10.376], [0.024, 1.759, -10.329], [0.019, 3.576, -9.85], [1.519, 6.236, -9.811], [-1.555, 6.218, -9.764], [-0.011, 8.881, -9.76], [3.098, 3.542, -9.719], [-3.067, 8.866, -9.703], [0.006, 3.566, -7.905], [1.534, 6.226, -7.899], [-1.542, 6.218, -7.876], [-0.002, 8.879, -7.865], [-3.074, 8.875, -7.836], [3.081, 3.549, -7.837], [-1.535, 2.678, -7.272], [0.004, 5.332, -7.267], [1.538, 7.993, -7.253], [1.532, 2.671, -7.247], [-1.534, 7.989, -7.235], [0.001, 10.651, -7.228], [-3.076, 5.328, -5.354], [-1.534, 7.992, -5.345], [-1.536, 2.672, -5.361], [0.002, 5.33, -5.36], [0.001, -0.002, -5.34], [1.534, 2.668, -5.348], [0.003, 8.88, -4.715], [1.541, 0.89, -4.718], [1.539, 6.216, -4.725], [-1.537, 6.214, -4.722], [3.075, 3.557, -4.723], [-0.002, 3.556, -4.722], [0.0, 8.882, -2.831], [1.538, 0.888, -2.831], [1.538, 6.217, -2.831], [-1.538, 6.217, -2.831], [3.077, 3.553, -2.831], [0.0, 3.553, -2.831], [-1.538, 9.77, -2.204], [0.0, 1.776, -2.204], [0.0, 7.105, -2.204], [-3.077, 7.105, -2.204], [1.538, 4.441, -2.204], [-1.538, 4.441, -2.204], [-1.538, 9.77, -0.317], [0.0, 1.776, -0.317], [0.0, 7.105, -0.317], [-3.077, 7.105, -0.317], [1.538, 4.441, -0.317], [-1.538, 4.441, -0.317], [-3.077, 5.329, 0.307], [-1.538, 7.993, 0.307], [-1.538, 2.664, 0.307], [0.0, 5.329, 0.307], [0.0, 0.0, 0.307], [1.538, 2.664, 0.307], [-3.077, 5.329, 2.2], [-1.538, 7.993, 2.2], [-1.538, 2.664, 2.2], [0.0, 5.329, 2.2], [0.0, 0.0, 2.2], [1.538, 2.664, 2.2], [-1.538, 9.77, 2.831], [0.0, 1.776, 2.831], [0.0, 7.105, 2.831], [-3.077, 7.105, 2.831], [1.538, 4.441, 2.831], [-1.538, 4.441, 2.831], [-1.538, 9.768, 4.716], [-0.0, 1.774, 4.714], [-0.001, 7.103, 4.711], [-3.078, 7.104, 4.713], [1.538, 4.439, 4.712], [-1.538, 4.438, 4.717], [0.001, 8.878, 5.349], [1.537, 0.888, 5.357], [1.534, 6.214, 5.345], [-1.542, 6.219, 5.347], [3.075, 3.55, 5.352], [0.007, 3.546, 5.349], [0.008, 8.873, 7.228], [-1.542, 6.214, 7.229], [3.077, 3.556, 7.235], [1.528, 6.211, 7.228], [1.538, 0.887, 7.241], [0.001, 3.55, 7.232], [-1.54, 2.663, 7.84], [-0.009, 5.326, 7.842], [-4.61, 7.987, 7.856], [-1.534, 7.989, 7.865], [-3.077, 5.322, 7.866], [1.535, 2.67, 7.9], [-1.46, 3.044, 9.683], [-0.296, 5.077, 9.696], [-0.246, 10.476, 9.708], [-1.501, 8.29, 9.722], [-2.81, 5.154, 9.734], [1.952, 2.462, 9.756], [1.272, 5.947, 11.123], [3.23, 3.972, 11.213], [0.276, 8.725, 11.26], [-3.316, 8.671, 11.259], [-1.5, 6.515, 11.272], [-0.675, 3.94, 12.187], [1.367, 2.853, 12.144], [-0.798, 7.77, 13.246], [1.495, 7.426, 13.415], [3.127, 1.991, 13.445], [1.639, 4.563, 13.7], [0.04, 1.777, 13.802], [-3.04, 7.449, 13.81], [-1.412, 3.461, 14.441], [-0.761, 5.811, 14.516], [-0.38, 8.407, 15.509], [-4.484, 8.003, 15.552], [1.815, 6.723, 16.195], [3.066, 4.142, 16.113], [0.134, 3.889, 16.241], [1.737, 1.582, 16.16], [-0.318, 6.076, 16.798], [-2.566, 6.856, 16.788], [4.21, 2.373, 17.864], [1.906, 3.026, 17.966], [-0.154, 7.648, 18.444], [1.388, 5.205, 18.502], [-1.545, 5.009, 18.61], [-0.268, 2.46, 18.641], [-3.164, 6.56, 19.058], [-2.635, 8.878, 19.172], [2.441, 3.39, 20.273], [-1.672, 3.046, 20.363], [0.079, 9.811, 20.802], [1.313, 7.248, 20.822], [-1.608, 7.048, 20.932], [-0.063, 4.614, 20.98], [-2.092, 9.229, 21.482], [0.218, 1.892, 21.561], [2.34, 5.399, 22.624], [0.059, 6.184, 22.64]]}, "structure_relaxed_in_r2scan": {"lattice_angstrom": [[4.615, 2.664, 0.0], [-4.615, 7.993, 0.0], [0.11, 2.909, 38.559]], "species": ["Pd", "Pd", "Pd", "Pd", "P", "Pd", "Pd", "P", "Pd", "Pd", "Pd", "Pd", "P", "Pd", "Si", "Si", "Si", "Si", "Si", "Si", "C", "C", "C", "C", "C", "C", "Si", "Si", "Si", "Si", "Si", "Si", "C", "C", "C", "C", "C", "C", "Si", "Si", "Si", "Si", "Si", "Si", "C", "C", "C", "C", "C", "C", "Si", "Si", "Si", "Si", "Si", "Si", "C", "C", "C", "C", "C", "C", "Si", "Si", "Si", "Si", "Si", "Si", "C", "C", "C", "C", "C", "C", "Si", "Si", "Si", "Si", "Si", "Si", "C", "C", "C", "C", "C", "C", "Si", "Si", "Si", "Si", "Si", "Si", "C", "C", "C", "C", "C", "C", "Si", "Si", "Si", "Si", "Si", "Si", "C", "C", "C", "C", "C", "C", "Si", "Si", "Si", "Si", "Si", "Si", "Pd", "Pd", "Pd", "Pd", "Pd", "Pd", "P", "P", "Pd", "Pd", "Pd", "Pd", "Pd", "P", "Pd", "Pd", "P", "Pd", "Pd", "Pd", "Pd", "P", "Pd", "Pd", "P", "Pd", "Pd", "Pd", "Pd", "P", "Pd", "Pd", "P", "Pd", "Pd", "Pd", "Pd", "P", "Pd", "Pd", "P"], "cartesian_positions_angstrom": [[-0.44, 5.461, -15.372], [-2.027, 7.768, -15.312], [2.391, 5.279, -15.285], [1.253, 7.867, -15.145], [-0.462, 9.34, -14.724], [-0.005, 0.981, -14.712], [0.562, 3.542, -13.645], [1.096, 6.0, -13.43], [-1.793, 4.844, -12.771], [-3.429, 7.177, -12.781], [-0.552, 7.351, -12.756], [2.856, 1.908, -12.776], [0.606, 1.442, -12.501], [2.744, 4.688, -12.482], [-1.559, 4.452, -10.472], [-0.053, 7.108, -10.437], [-3.087, 7.097, -10.433], [1.605, 4.463, -10.405], [-1.55, 9.761, -10.403], [0.043, 1.754, -10.315], [0.026, 3.568, -9.84], [1.515, 6.234, -9.798], [-1.556, 6.206, -9.749], [-0.012, 8.876, -9.766], [3.104, 3.541, -9.727], [-3.054, 8.86, -9.698], [0.011, 3.564, -7.903], [1.529, 6.228, -7.897], [-1.543, 6.214, -7.874], [-0.003, 8.877, -7.874], [-3.063, 8.87, -7.842], [3.087, 3.548, -7.848], [-1.534, 2.677, -7.267], [0.003, 5.328, -7.256], [1.536, 7.993, -7.243], [1.538, 2.668, -7.243], [-1.529, 7.985, -7.225], [0.005, 10.651, -7.226], [-3.077, 5.328, -5.353], [-1.533, 7.99, -5.344], [-1.536, 2.671, -5.363], [0.003, 5.327, -5.359], [0.002, -0.003, -5.344], [1.537, 2.668, -5.351], [0.002, 8.88, -4.71], [1.541, 0.89, -4.715], [1.539, 6.216, -4.721], [-1.536, 6.213, -4.716], [3.077, 3.557, -4.72], [-0.0, 3.554, -4.718], [0.0, 8.882, -2.831], [1.538, 0.888, -2.831], [1.538, 6.217, -2.831], [-1.538, 6.217, -2.831], [3.077, 3.553, -2.831], [0.0, 3.553, -2.831], [-1.538, 9.77, -2.204], [0.0, 1.776, -2.204], [0.0, 7.105, -2.204], [-3.077, 7.105, -2.204], [1.538, 4.441, -2.204], [-1.538, 4.441, -2.204], [-1.538, 9.77, -0.317], [0.0, 1.776, -0.317], [0.0, 7.105, -0.317], [-3.077, 7.105, -0.317], [1.538, 4.441, -0.317], [-1.538, 4.441, -0.317], [-3.077, 5.329, 0.307], [-1.538, 7.993, 0.307], [-1.538, 2.664, 0.307], [0.0, 5.329, 0.307], [0.0, 0.0, 0.307], [1.538, 2.664, 0.307], [-3.077, 5.329, 2.2], [-1.538, 7.993, 2.2], [-1.538, 2.664, 2.2], [0.0, 5.329, 2.2], [0.0, 0.0, 2.2], [1.538, 2.664, 2.2], [-1.538, 9.77, 2.831], [0.0, 1.776, 2.831], [0.0, 7.105, 2.831], [-3.077, 7.105, 2.831], [1.538, 4.441, 2.831], [-1.538, 4.441, 2.831], [-1.539, 9.769, 4.72], [-0.0, 1.775, 4.719], [-0.001, 7.103, 4.715], [-3.078, 7.105, 4.718], [1.539, 4.441, 4.716], [-1.538, 4.44, 4.72], [0.0, 8.879, 5.342], [1.536, 0.889, 5.353], [1.535, 6.217, 5.341], [-1.542, 6.22, 5.342], [3.074, 3.551, 5.346], [0.008, 3.548, 5.341], [0.01, 8.873, 7.228], [-1.54, 6.214, 7.23], [3.079, 3.556, 7.236], [1.531, 6.212, 7.231], [1.54, 0.885, 7.246], [0.002, 3.55, 7.229], [-1.538, 2.664, 7.828], [-0.011, 5.326, 7.836], [-4.611, 7.984, 7.854], [-1.531, 7.991, 7.859], [-3.075, 5.324, 7.86], [1.54, 2.668, 7.894], [-1.478, 3.05, 9.679], [-0.31, 5.072, 9.695], [-0.256, 10.477, 9.708], [-1.507, 8.288, 9.717], [-2.802, 5.134, 9.73], [1.957, 2.458, 9.745], [1.249, 5.934, 11.12], [3.208, 3.97, 11.198], [0.279, 8.728, 11.238], [-3.323, 8.68, 11.237], [-1.501, 6.502, 11.278], [-0.654, 3.95, 12.212], [1.369, 2.831, 12.187], [-0.8, 7.751, 13.244], [1.49, 7.425, 13.414], [3.189, 1.992, 13.426], [1.608, 4.539, 13.756], [0.03, 1.807, 13.842], [-3.036, 7.474, 13.836], [-1.458, 3.462, 14.422], [-0.79, 5.815, 14.554], [-0.324, 8.44, 15.517], [-4.494, 8.052, 15.55], [1.831, 6.785, 16.209], [3.019, 4.16, 16.156], [0.077, 3.857, 16.267], [1.756, 1.59, 16.148], [-0.275, 6.069, 16.806], [-2.51, 6.908, 16.807], [4.215, 2.362, 17.848], [1.901, 3.005, 17.986], [-0.15, 7.646, 18.454], [1.415, 5.216, 18.49], [-1.525, 5.028, 18.638], [-0.265, 2.449, 18.671], [-3.178, 6.561, 19.044], [-2.632, 8.876, 19.187], [2.484, 3.408, 20.274], [-1.66, 3.078, 20.369], [0.085, 9.822, 20.804], [1.264, 7.212, 20.827], [-1.658, 7.004, 20.959], [-0.034, 4.61, 20.983], [-2.063, 9.207, 21.482], [0.271, 1.913, 21.584], [2.344, 5.382, 22.613], [0.034, 6.151, 22.677]]}}], "notes_on_the_results": {"notes": ["the search could add or remove atoms at the chemical potentials given, as if from a reservoir, and the interface energy includes what that gained; had the two crystals been their only source, with pure elements left over, the same cells would give 1.61 J/m², or less if those elements reacted in turn"]}, "run_times": ["structure search with the learned potential PET-MAD, 2 runs (110 to 157 atoms): 782 to 1,081 s each on 16 vCPUs (AMD EPYC).", "r²SCAN relaxation in our DFT code, 2 runs (110 to 157 atoms): 322 to 385 s each on 16 vCPUs (Intel Xeon).", "r²SCAN single point in our DFT code (110 atoms): 378 s on 16 vCPUs (Intel Xeon).", "r²SCAN single point in our DFT code (157 atoms): 248 s on 16 vCPUs (Intel Xeon)."]}